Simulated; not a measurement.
{"material": "amorphous Al₀.₇Nb₀.₃O₁.₈ on monolayer WS₂", "family": "amorphous insulators on monolayer channels", "design": {"channel": "WS2", "host": "Al", "guest": "Nb", "share": 0.3, "nitrogen": 0}, "what": "one periodic stack of amorphous Al₀.₇Nb₀.₃O₁.₈ and monolayer WS₂, with two interfaces", "formula": "Al31Nb13W12H8O83S24", "method": "A stack is periodic, with one perfect trigonal prismatic sheet of 12 formula units between the two faces of a film of the insulator. The film was melted and quenched alone by the learned potential PET-MAD, with every mass set to 25 u, and four hydrogens on each face, which extra anions balance (two H₂O in an oxide). Restraints kept it within 21 Å, the anions apart, and each hydrogen on an anion near its face. That potential, with D3's dispersion, laid the sheet on the film and set the stack's height. Then r²SCAN+rVV10 relaxed its atoms for up to about eight steps at Γ, and r²SCAN at one other k-point lined up the sheet and the film's middle by the potentials at their atoms. The insulator's edges are medians over 6 cells of the glass alone, which PET-MAD quenched and r²SCAN relaxed. They are from PBE0 with 1/ε∞ of exact exchange, in one snapshot of PET-MAD's zero-point and 300 K vibrations. The sheet is cut from the 2H crystal, as r²SCAN+rVV10 relaxes that. Its edges are the free sheet's in HSE06, each moved as spin–orbit coupling moves r²SCAN's. The code is our DFT code, but for the crystal, the spin–orbit shifts and the glass's ε∞, which are VASP's.", "check_against_measurements": {"summary": "This method failed its check, against 20 barriers for holes by photoemission on MoS₂ and WS₂ of one or more layers. A change of insulator was 1.31 eV off (root mean square), where 0.5 was allowed and predicting no change gives 1.28. The values were 1.0 eV off, and the worst, one each of TiO₂ and ZnO, 2.5 eV. Three changes of channel on silica were 0.95 eV off, against 0.57. Six conduction edges by internal photoemission were from 0.4 eV too low to 1.4 eV too high. These figures are from before hydrogen was tethered to the anions in the melt. The channel's gap, which the barrier for electrons subtracts, is unchecked, as are the density, the permittivity and the bonds.", "properties": {}}, "caveats": ["The barriers rest on the dipoles of the film's faces, which the potential and the assumed amount of hydrogen set, and the standard errors leave that out. The potential feels no long-range field, and nothing keeps a film unpolarised. So a stack's barriers are for the film's middle, between faces whose own can differ by 2 eV. An insulator that is grown on a sheet may meet it quite differently, and its screening of the sheet's gap isn't included.", "A stack has a gap if r²SCAN gives it over 0.3 eV at its one k-point. The others are averaged in, and the mean is unsound if they are the majority.", "By our own rule, a cell is partly crystallised if its cations' strongest Bragg peak is over half a perfect crystal's. Glassy ones have 0.15 to 0.4 of it, and some lie between.", "The hybrid's gaps of these glasses can miss those of real films by about 2 eV either way. Silica's is 9.9 eV against a measured 8.9 (Afanas'ev and Stesmans, 2000).", "The quick quench leaves defects in some films, such as molecules of water, or silicon with under four anions."], "against_photoemission": "This very pair wasn't compared. In the check's Al₂O₃ on monolayer WS₂, the barrier for holes is 0.32 eV above one group's measured value. This design may miss by another amount.", "this_stack": {"electron_barrier_ev": 0.792, "hole_barrier_ev": 3.109, "r2scan_gap_at_one_k_point_ev": 1.745}, "mean_of_all_stacks": {"electron_barrier_ev": 0.764, "hole_barrier_ev": 3.139, "percent_with_a_gap": 100.0}, "partly_crystallised": false, "strongest_bragg_peak_of_the_cations": 0.297, "closest_pair_across_without_hydrogen": {"atoms": "S–O", "angstrom": 2.79}, "hydrogens_on_no_anion": 0, "quench_ps": 14.7, "structure_from_learned_potential": {"lattice_angstrom": [[10.97, 0.0, 0.0], [-5.485, 9.5, 0.0], [0.0, 0.0, 26.284]], "sites_fractional": [["W", 0.1888, 0.6755, 0.0569], ["S", 0.8545, 0.3404, 0.997], ["S", 0.8575, 0.3413, 0.1153], ["W", 0.355, 0.0077, 0.0572], ["S", 0.0214, 0.675, 0.9979], ["S", 0.0212, 0.673, 0.1167], ["W", 0.1885, 0.1742, 0.0575], ["S", 0.8557, 0.8398, 0.9993], ["S", 0.8553, 0.8412, 0.1175], ["W", 0.3553, 0.5073, 0.058], ["S", 0.0218, 0.1724, 0.9976], ["S", 0.0217, 0.1754, 0.1164], ["W", 0.5217, 0.8406, 0.0578], ["S", 0.1904, 0.5083, 0.9976], ["S", 0.1868, 0.5081, 0.1155], ["W", 0.5216, 0.3402, 0.0576], ["S", 0.1876, 0.0072, 0.9981], ["S", 0.1892, 0.0087, 0.1172], ["W", 0.6881, 0.6735, 0.0582], ["S", 0.3557, 0.342, 0.9986], ["S", 0.3552, 0.3404, 0.1172], ["W", 0.8553, 0.0075, 0.0577], ["S", 0.521, 0.6729, 0.9992], ["S", 0.5215, 0.6742, 0.1176], ["W", 0.6883, 0.1743, 0.0572], ["S", 0.3566, 0.8414, 0.9978], ["S", 0.3553, 0.8416, 0.1167], ["W", 0.8554, 0.5072, 0.0569], ["S", 0.5216, 0.1746, 0.9977], ["S", 0.5219, 0.174, 0.1165], ["W", 0.0226, 0.841, 0.0581], ["S", 0.6876, 0.5078, 0.9983], ["S", 0.689, 0.5061, 0.1168], ["W", 0.0221, 0.3404, 0.0561], ["S", 0.6886, 0.0066, 0.9985], ["S", 0.6889, 0.0094, 0.117], ["O", 0.9789, 0.4921, 0.5443], ["O", 0.914, 0.3098, 0.6481], ["Al", 0.8219, 0.2172, 0.4042], ["O", 0.9929, 0.3166, 0.376], ["O", 0.267, 0.9765, 0.8506], ["Nb", 0.8279, 0.3303, 0.523], ["O", 0.6794, 0.3831, 0.7605], ["Nb", 0.7934, 0.8342, 0.858], ["O", 0.1693, 0.1847, 0.4179], ["O", 0.6747, 0.5236, 0.4376], ["Al", 0.784, 0.7018, 0.5862], ["O", 0.0022, 0.589, 0.3723], ["O", 0.9695, 0.103, 0.5632], ["O", 0.8898, 0.5171, 0.8132], ["O", 0.7268, 0.0333, 0.3926], ["O", 0.4185, 0.5033, 0.2916], ["O", 0.7426, 0.3224, 0.3899], ["Nb", 0.6983, 0.8498, 0.6826], ["O", 0.2003, 0.7539, 0.7883], ["O", 0.8806, 0.89, 0.4394], ["O", 0.3636, 0.1415, 0.4746], ["O", 0.6764, 0.8082, 0.9066], ["O", 0.4324, 0.8948, 0.4647], ["O", 0.0362, 0.6067, 0.6374], ["O", 0.204, 0.5115, 0.3198], ["Al", 0.1476, 0.3026, 0.3772], ["Nb", 0.7881, 0.8624, 0.3727], ["Nb", 0.4137, 0.6168, 0.3557], ["Al", 0.098, 0.7097, 0.4231], ["O", 0.2748, 0.2078, 0.8952], ["Nb", 0.6662, 0.0439, 0.7915], ["Al", 0.8961, 0.5868, 0.6775], ["O", 0.452, 0.3772, 0.656], ["O", 0.2166, 0.4901, 0.6875], ["O", 0.7412, 0.4059, 0.6583], ["Al", 0.5395, 0.9204, 0.406], ["O", 0.1819, 0.9807, 0.6791], ["O", 0.1419, 0.241, 0.3132], ["Al", 0.2366, 0.3995, 0.2769], ["O", 0.4973, 0.0721, 0.7924], ["O", 0.7867, 0.6464, 0.651], ["Al", 0.9224, 0.8004, 0.4933], ["Al", 0.0135, 0.055, 0.301], ["O", 0.7747, 0.9572, 0.8157], ["O", 0.6299, 0.9244, 0.7357], ["Al", 0.628, 0.4729, 0.6394], ["Al", 0.0242, 0.4668, 0.3351], ["O", 0.4124, 0.5245, 0.8703], ["Al", 0.6081, 0.5605, 0.2868], ["O", 0.2199, 0.2935, 0.5066], ["O", 0.9419, 0.6789, 0.4537], ["O", 0.9466, 0.7383, 0.558], ["O", 0.6925, 0.3708, 0.507], ["Al", 0.033, 0.901, 0.7196], ["O", 0.0088, 0.9898, 0.3623], ["Al", 0.2241, 0.1941, 0.7471], ["Al", 0.3043, 0.4167, 0.6569], ["O", 0.7578, 0.8446, 0.6054], ["O", 0.711, 0.2643, 0.2015], ["O", 0.7393, 0.6592, 0.8275], ["O", 0.1798, 0.3579, 0.2163], ["O", 0.5793, 0.2064, 0.2992], ["O", 0.381, 0.1943, 0.7363], ["Al", 0.3792, 0.3597, 0.8559], ["Al", 0.5995, 0.7558, 0.489], ["O", 0.2268, 0.7567, 0.5469], ["Nb", 0.7804, 0.0183, 0.5736], ["Nb", 0.714, 0.3503, 0.2577], ["O", 0.6763, 0.9238, 0.5186], ["O", 0.317, 0.4486, 0.3994], ["O", 0.5325, 0.3548, 0.8335], ["Nb", 0.7977, 0.5455, 0.3879], ["O", 0.6443, 0.472, 0.2379], ["Al", 0.714, 0.4943, 0.815], ["O", 0.1026, 0.0212, 0.7735], ["O", 0.9902, 0.9473, 0.8797], ["Al", 0.8284, 0.3564, 0.7661], ["O", 0.739, 0.1808, 0.5727], ["O", 0.2068, 0.2381, 0.6851], ["O", 0.0476, 0.0033, 0.244], ["Al", 0.5143, 0.2399, 0.7786], ["Al", 0.0317, 0.6373, 0.773], ["O", 0.4534, 0.2858, 0.3888], ["Al", 0.062, 0.666, 0.5715], ["O", 0.4769, 0.8581, 0.8268], ["O", 0.4912, 0.0589, 0.3936], ["Al", 0.3604, 0.9988, 0.4416], ["O", 0.6057, 0.6876, 0.3377], ["Nb", 0.3626, 0.2944, 0.4463], ["O", 0.9723, 0.7192, 0.7288], ["O", 0.6719, 0.4783, 0.3328], ["O", 0.6519, 0.0672, 0.879], ["Al", 0.3436, 0.9, 0.8116], ["O", 0.5082, 0.1553, 0.6445], ["O", 0.0749, 0.9812, 0.4971], ["Al", 0.0746, 0.9936, 0.4251], ["Al", 0.3121, 0.731, 0.4968], ["O", 0.1829, 0.9026, 0.4189], ["O", 0.648, 0.5214, 0.5751], ["O", 0.2002, 0.6465, 0.4464], ["Al", 0.0617, 0.471, 0.6689], ["O", 0.5902, 0.7778, 0.4227], ["O", 0.7213, 0.1912, 0.7244], ["O", 0.3022, 0.456, 0.5944], ["O", 0.7075, 0.7314, 0.2496], ["O", 0.8116, 0.2265, 0.8096], ["O", 0.4706, 0.4452, 0.4959], ["O", 0.8769, 0.9026, 0.707], ["O", 0.4188, 0.649, 0.5101], ["O", 0.2515, 0.1381, 0.589], ["O", 0.9684, 0.4877, 0.7261], ["O", 0.8218, 0.9516, 0.307], ["O", 0.901, 0.4206, 0.287], ["Al", 0.6511, 0.5091, 0.5063], ["O", 0.8409, 0.7252, 0.3616], ["Al", 0.5654, 0.226, 0.3636], ["O", 0.2454, 0.2634, 0.8087], ["Nb", 0.7167, 0.2122, 0.6535], ["O", 0.8633, 0.246, 0.4695], ["Al", 0.1355, 0.1294, 0.5388], ["Al", 0.3407, 0.4641, 0.5326], ["O", 0.5677, 0.6723, 0.6842], ["O", 0.6943, 0.0137, 0.6422], ["O", 0.7287, 0.708, 0.512], ["O", 0.4172, 0.7839, 0.3596], ["Nb", 0.1663, 0.0663, 0.8496], ["Nb", 0.3304, 0.1521, 0.6522], ["H", 0.1222, 0.067, 0.2221], ["H", 0.7533, 0.8252, 0.2683], ["H", 0.1885, 0.4256, 0.1913], ["H", 0.7682, 0.7358, 0.2223], ["H", 0.6299, 0.9846, 0.8992], ["H", 0.7403, 0.1434, 0.8913], ["H", 0.4805, 0.5869, 0.8946], ["H", 0.4573, 0.762, 0.826]]}, "structure_after_r2scan": {"lattice_angstrom": [[10.97, 0.0, 0.0], [-5.485, 9.5, 0.0], [0.0, 0.0, 26.284]], "sites_fractional": [["W", 0.2099, 0.6601, 0.0534], ["S", 0.8755, 0.3247, 0.994], ["S", 0.8788, 0.3263, 0.1135], ["W", 0.3764, 0.9925, 0.0538], ["S", 0.0428, 0.6594, 0.994], ["S", 0.0434, 0.6588, 0.1137], ["W", 0.21, 0.159, 0.0542], ["S", 0.8751, 0.8242, 0.9952], ["S", 0.8767, 0.8255, 0.1145], ["W", 0.3767, 0.492, 0.0552], ["S", 0.0429, 0.1576, 0.9942], ["S", 0.0433, 0.1594, 0.1138], ["W", 0.543, 0.8254, 0.0547], ["S", 0.2113, 0.4924, 0.9943], ["S", 0.2084, 0.4935, 0.1126], ["W", 0.5435, 0.3254, 0.0551], ["S", 0.2092, 0.9922, 0.9943], ["S", 0.2099, 0.9923, 0.1138], ["W", 0.7094, 0.658, 0.055], ["S", 0.3785, 0.3273, 0.9957], ["S", 0.3761, 0.3246, 0.1148], ["W", 0.8766, 0.9922, 0.0546], ["S", 0.5417, 0.6569, 0.9959], ["S", 0.5431, 0.659, 0.115], ["W", 0.7098, 0.1598, 0.0549], ["S", 0.378, 0.8264, 0.994], ["S", 0.3756, 0.8257, 0.1137], ["W", 0.877, 0.492, 0.054], ["S", 0.5435, 0.1601, 0.9947], ["S", 0.5417, 0.1572, 0.1142], ["W", 0.0429, 0.8254, 0.0543], ["S", 0.7091, 0.4919, 0.9948], ["S", 0.7114, 0.4917, 0.1144], ["W", 0.0429, 0.3249, 0.0534], ["S", 0.7099, 0.9934, 0.9957], ["S", 0.71, 0.9928, 0.1145], ["O", 0.9733, 0.4965, 0.5461], ["O", 0.9068, 0.3139, 0.6498], ["Al", 0.8181, 0.2243, 0.4055], ["O", 0.9898, 0.3235, 0.3777], ["O", 0.2632, 0.9859, 0.8499], ["Nb", 0.8222, 0.3359, 0.524], ["O", 0.6716, 0.3822, 0.7622], ["Nb", 0.787, 0.8366, 0.8577], ["O", 0.1665, 0.1889, 0.4192], ["O", 0.6692, 0.5291, 0.4385], ["Al", 0.7799, 0.7073, 0.5873], ["O", 0.9974, 0.5935, 0.3743], ["O", 0.9671, 0.1128, 0.5643], ["O", 0.8819, 0.5165, 0.8145], ["O", 0.7228, 0.0409, 0.3948], ["O", 0.4125, 0.506, 0.2925], ["O", 0.737, 0.327, 0.3912], ["Nb", 0.6915, 0.8534, 0.6826], ["O", 0.1921, 0.757, 0.7904], ["O", 0.8771, 0.8935, 0.4409], ["O", 0.3613, 0.1477, 0.475], ["O", 0.6663, 0.813, 0.9046], ["O", 0.4281, 0.9013, 0.4658], ["O", 0.03, 0.6102, 0.639], ["O", 0.2005, 0.518, 0.3205], ["Al", 0.1428, 0.3064, 0.379], ["Nb", 0.7811, 0.8653, 0.3743], ["Nb", 0.4056, 0.6195, 0.3557], ["Al", 0.0923, 0.7136, 0.425], ["O", 0.2641, 0.2147, 0.8953], ["Nb", 0.6597, 0.0447, 0.7916], ["Al", 0.8892, 0.5896, 0.6792], ["O", 0.4451, 0.3798, 0.6565], ["O", 0.2094, 0.4909, 0.6883], ["O", 0.7339, 0.4099, 0.6602], ["Al", 0.5365, 0.9269, 0.4071], ["O", 0.1741, 0.984, 0.6794], ["O", 0.1352, 0.2461, 0.3151], ["Al", 0.2304, 0.4024, 0.2776], ["O", 0.4913, 0.0744, 0.7929], ["O", 0.7827, 0.6511, 0.6519], ["Al", 0.9189, 0.8059, 0.4946], ["Al", 0.004, 0.061, 0.3026], ["O", 0.7695, 0.9588, 0.8139], ["O", 0.6206, 0.9244, 0.7353], ["Al", 0.622, 0.4788, 0.6407], ["Al", 0.0202, 0.4727, 0.3363], ["O", 0.406, 0.5326, 0.8678], ["Al", 0.6021, 0.5634, 0.2878], ["O", 0.2155, 0.2998, 0.5068], ["O", 0.9367, 0.6821, 0.4558], ["O", 0.9426, 0.7432, 0.5594], ["O", 0.6867, 0.3762, 0.508], ["Al", 0.0254, 0.9037, 0.7205], ["O", 0.0011, 0.9961, 0.3639], ["Al", 0.2171, 0.1966, 0.7474], ["Al", 0.2972, 0.4189, 0.6569], ["O", 0.7563, 0.8519, 0.6056], ["O", 0.7178, 0.2779, 0.2011], ["O", 0.735, 0.6609, 0.8281], ["O", 0.168, 0.3556, 0.2182], ["O", 0.5791, 0.2113, 0.2991], ["O", 0.3744, 0.1967, 0.7365], ["Al", 0.3716, 0.3657, 0.8564], ["Al", 0.5972, 0.7632, 0.4904], ["O", 0.223, 0.7613, 0.5492], ["Nb", 0.7778, 0.0255, 0.5747], ["Nb", 0.7133, 0.357, 0.2574], ["O", 0.6744, 0.9313, 0.5195], ["O", 0.3123, 0.4532, 0.4006], ["O", 0.524, 0.3573, 0.8345], ["Nb", 0.7924, 0.5505, 0.3885], ["O", 0.6413, 0.4777, 0.2388], ["Al", 0.7063, 0.4943, 0.8168], ["O", 0.095, 0.0249, 0.7736], ["O", 0.9826, 0.9499, 0.8792], ["Al", 0.822, 0.3586, 0.7679], ["O", 0.7349, 0.187, 0.5739], ["O", 0.2006, 0.2407, 0.6852], ["O", 0.0329, 0.0059, 0.2457], ["Al", 0.5052, 0.2411, 0.78], ["Al", 0.024, 0.6395, 0.775], ["O", 0.4481, 0.289, 0.3884], ["Al", 0.057, 0.6703, 0.5732], ["O", 0.4696, 0.8587, 0.8261], ["O", 0.4854, 0.0629, 0.3936], ["Al", 0.3556, 0.0043, 0.4416], ["O", 0.5991, 0.6877, 0.3399], ["Nb", 0.3609, 0.3007, 0.4462], ["O", 0.9652, 0.7217, 0.7303], ["O", 0.666, 0.4818, 0.3341], ["O", 0.6449, 0.0631, 0.8791], ["Al", 0.3375, 0.9034, 0.8131], ["O", 0.5033, 0.159, 0.6456], ["O", 0.071, 0.9868, 0.4987], ["Al", 0.0688, 0.9984, 0.4263], ["Al", 0.309, 0.7384, 0.4986], ["O", 0.1769, 0.907, 0.4201], ["O", 0.6427, 0.5271, 0.5763], ["O", 0.1959, 0.6524, 0.4486], ["Al", 0.0548, 0.4745, 0.6705], ["O", 0.5903, 0.787, 0.4244], ["O", 0.7143, 0.191, 0.7254], ["O", 0.2975, 0.4607, 0.5945], ["O", 0.7, 0.7345, 0.251], ["O", 0.8066, 0.2268, 0.8101], ["O", 0.466, 0.4504, 0.4969], ["O", 0.869, 0.9047, 0.7076], ["O", 0.4162, 0.6565, 0.5113], ["O", 0.2478, 0.1446, 0.5896], ["O", 0.9622, 0.4903, 0.7277], ["O", 0.812, 0.9572, 0.3102], ["O", 0.8981, 0.4285, 0.2887], ["Al", 0.6467, 0.5152, 0.5072], ["O", 0.8383, 0.7306, 0.3622], ["Al", 0.5619, 0.2307, 0.3632], ["O", 0.2411, 0.2682, 0.8084], ["Nb", 0.7092, 0.2151, 0.655], ["O", 0.8604, 0.2527, 0.471], ["Al", 0.1319, 0.1364, 0.5393], ["Al", 0.3362, 0.4702, 0.5327], ["O", 0.5614, 0.6748, 0.6816], ["O", 0.6904, 0.0184, 0.6428], ["O", 0.7249, 0.714, 0.5134], ["O", 0.4173, 0.7898, 0.3608], ["Nb", 0.1589, 0.0724, 0.8498], ["Nb", 0.3245, 0.1549, 0.653], ["H", 0.1014, 0.0687, 0.2218], ["H", 0.7436, 0.8285, 0.2684], ["H", 0.1839, 0.4185, 0.1904], ["H", 0.7586, 0.738, 0.223], ["H", 0.6286, 0.9788, 0.8974], ["H", 0.7317, 0.1409, 0.8918], ["H", 0.4669, 0.5949, 0.8939], ["H", 0.4502, 0.7625, 0.826]]}, "definitions": "The barrier for holes is the channel's valence edge less the insulator's, and that for electrons is the insulator's conduction edge less the channel's. By our own rule, the glass's valence edge passes over one filled level for every 20 anions, which in oxides usually puts it 0.2 to 0.7 eV under the highest, and with nitrogen can put it further. Its conduction edge passes over up to as many empty levels that are spread over fewer than ten atoms.", "run_times": ["r²SCAN and HSE06 on the channel in our DFT code, 2 runs (3 to 12 atoms): 22 to 28 s each on 16 vCPUs (AMD EPYC, Intel Xeon).", "melt, quench and vibrations of the glass with PET-MAD, 6 runs (112 atoms): 2,189 to 4,916 s each on 4 vCPUs (AMD EPYC).", "r²SCAN relaxation of the glass in our DFT code, 6 runs (112 atoms): 214 to 673 s each on 16 vCPUs (AMD EPYC, Intel Xeon).", "levels of the glass in our DFT code, once with HSE06 and twice with dielectric-dependent PBE0, 6 runs (112 atoms): 176 to 560 s each on 16 vCPUs (AMD EPYC, Intel Xeon).", "melt and quench of the film with PET-MAD, 16 runs (135 atoms): 810 to 2,739 s each on 4 vCPUs (AMD EPYC, Intel Xeon).", "relaxation of the sheet on the film with PET-MAD and D3, 16 runs (171 atoms): 274 to 690 s each on 4 vCPUs (AMD EPYC, Intel Xeon).", "r²SCAN+rVV10 relaxation of the stack in our DFT code, 16 runs (171 atoms): 51 to 318 s each on 16 vCPUs (AMD EPYC, Intel Xeon)."]}